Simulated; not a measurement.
{"formula": "C6H16N2O10Te2V2", "space_group": "P-1", "property": "Seebeck coefficient against doping and temperature", "of": {"carriers": "electrons"}, "method": {"name": "Boltzmann equation at a constant relaxation time, on HSE06's bands with spin–orbit coupling, as our own script fitted them to its levels and r²SCAN's", "program": "The DFT code and BoltzTraP2 26.3.1", "known_error": "In our only tests with gaps over 1 eV in r²SCAN, on three oxides and TiCoSb, whose gaps reach 2.2 eV, it fell short of all 14 measured coefficients, typically by a third. Our checks add no k-points between the lines that a note describes, so a value can occasionally be off by several times what they show, above all where many bands cross near an edge, as in a supercell."}, "notes": ["Each mass is that of one parabolic band with as many electrons and the same conductivity or Seebeck coefficient.", "While one sign of carrier conducts, the coefficient depends on how the relaxation time changes with energy, and not on its length. The second set of values has scattering in proportion to the density of states, which in doped crystals missed measurements by more, nearly always falling short, and sometimes had the wrong sign.", "The highest power factor is sought among the dopings of 10¹⁷ to 10²¹ per cm³ that give the coefficient the carriers' own sign, and leave the Fermi level within 0.5 eV of the gap.", "Doping only moves the Fermi level in the static crystal's bands, which is crude at 10²¹ per cm³. Phonon drag and polarons are left out, and whether the crystal can be so doped or so heated isn't calculated.", "The remaining notes are on the crystal's structure and ground state.", "The gap in r²SCAN+rVV10 is typically 20 to 30% too narrow, by our tests."], "caution": "Some of these results are doubtful; see the notes after them.", "structure": {"cell": {"a": 6.69, "b": 6.973, "c": 8.59, "alpha": 70.92, "beta": 80.55, "gamma": 86.06}, "sites": [["N", "2i", 0.2131, 0.037, 0.4727], ["H", "2i", 0.0387, 0.2821, 0.3457], ["H", "2i", 0.1087, 0.9535, 0.2893], ["H", "2i", 0.1233, 0.3076, 0.5238], ["H", "2i", 0.2481, 0.6037, 0.3697], ["H", "2i", 0.2626, 0.9691, 0.5875], ["H", "2i", 0.3252, 0.6332, 0.5489], ["H", "2i", 0.3443, 0.0983, 0.3878], ["H", "2i", 0.4393, 0.7787, 0.3453], ["V", "2i", 0.1576, 0.2812, 0.935], ["C", "2i", 0.0616, 0.2033, 0.4742], ["C", "2i", 0.1368, 0.8769, 0.417], ["C", "2i", 0.2982, 0.7122, 0.4215], ["O", "2i", 0.0567, 0.7932, 0.9031], ["O", "2i", 0.067, 0.3748, 0.7625], ["O", "2i", 0.3083, 0.0722, 0.9384], ["O", "2i", 0.3054, 0.454, 0.9726], ["O", "2i", 0.4434, 0.8303, 0.7306], ["Te", "2i", 0.3345, 0.7586, 0.9498]], "relaxed_in": "r²SCAN+rVV10", "starting_structure": "a measured one from the Crystallography Open Database"}, "values": {"net_doping_per_cm3": [1e+18, 1e+19, 1e+20, 1e+21], "seebeck_coefficient_microvolt_per_K": {"300 K": [-684, -485, -286, -83], "600 K": [-725, -527, -327, -122], "900 K": [-747, -548, -349, -145]}, "seebeck_coefficient_with_scattering_by_density_of_states_microvolt_per_K": {"300 K": [-693, -494, -294, -81], "600 K": [-723, -524, -324, -112], "900 K": [-736, -538, -338, -129]}, "seebeck_coefficient_by_axis_microvolt_per_K": {"best conducting": {"300 K": [-672, -474, -274, -71], "600 K": [-710, -512, -312, -122], "900 K": [-730, -531, -334, -162]}, "second": {"300 K": [-702, -504, -303, -97], "600 K": [-744, -545, -346, -122], "900 K": [-764, -566, -364, -125]}, "third": {"300 K": [null, null, null, null], "600 K": [null, null, null, null], "900 K": [null, null, null, null]}}, "conductivity_over_relaxation_time_1e18_per_ohm_m_s": {"300 K": [0.0082, 0.082, 0.83, 8.7], "600 K": [0.0082, 0.082, 0.82, 8.0], "900 K": [0.0075, 0.075, 0.74, 6.9]}, "conductivity_over_relaxation_time_by_axis_1e18_per_ohm_m_s": {"best conducting": {"300 K": [0.015, 0.15, 1.5, 14], "600 K": [0.014, 0.14, 1.3, 12], "900 K": [0.011, 0.11, 1.1, 11]}, "second": {"300 K": [0.0096, 0.097, 0.99, 12], "600 K": [0.011, 0.11, 1.1, 12], "900 K": [0.011, 0.11, 1.1, 9.7]}, "third": {"300 K": [null, null, null, null], "600 K": [null, null, null, null], "900 K": [null, null, null, null]}}, "fermi_level_above_the_conduction_band_bottom_eV": {"300 K": [-0.16, -0.1, -0.03, 0.07], "600 K": [-0.34, -0.22, -0.1, 0.06], "900 K": [-0.54, -0.36, -0.18, 0.03]}, "conductivity_mass_in_electron_masses": {"300 K": [3.4, 3.4, 3.4, 3.2], "600 K": [3.4, 3.4, 3.4, 3.5], "900 K": [3.8, 3.8, 3.8, 4.1]}, "seebeck_mass_in_electron_masses": {"300 K": [4.4, 4.4, 4.2, 2.9], "600 K": [3.0, 3.0, 2.9, 2.3], "900 K": [2.4, 2.4, 2.3, 1.9]}, "highest_power_factor_over_relaxation_time_1e10_W_per_m_K2_s": {"300 K": 9.1, "600 K": 14, "900 K": 16}, "doping_at_that_power_factor_per_cm3": {"300 K": 4e+20, "600 K": 5e+20, "900 K": 6e+20}, "seebeck_coefficient_at_that_power_factor_microvolt_per_K": {"300 K": -173, "600 K": -185, "900 K": -190}, "gap_of_these_bands_eV": 4.22}, "ground_state": {"method": "r²SCAN+rVV10", "program": "dft", "energy_above_hull_meV_per_atom": 161, "magnetic_order": "none"}, "notes_on_the_results": {"notes": ["The bands are r²SCAN's, corrected by a fit to HSE06's own levels at 40 k-points. Near the edges the fit misses a point that is left out of it by about 4 meV, on average.", "The bands have a gap of 4.22 eV, against a gap of 3.28 eV in r²SCAN with spin–orbit coupling.", "Within 0.3 eV of their bottom, the conduction bands have minima at the zone-boundary point k = (0.5, 0, 0.5) (one valley). Here k is in the reciprocal axes of the conventional cell. Valleys with a barrier of under 15 meV between them count as one. Where two bands cross, the interpolation can make the crossing look like a valley.", "The sums count the calculated bands' states within 1.2 eV of the band edges, with BoltzTraP2's limit on the Fermi function's argument (fd._FD_XMAX) set to 60. For the second set, our script finds the mean squared velocity at each energy in bins of 0.005 meV, on up to eight randomly shifted k-meshes.", "BoltzTraP2 interpolated the bands from 603 k-points that symmetry leaves distinct, and misses further points near the edges by about 1 meV. The crystal's lattice planes lie up to 8.0 Å apart, so each k-point near a band edge was put on a line of 16 across the zone, at right angles to those planes. As a check, the sums were repeated with lines of half as many, and with a Fourier series that is smoother from one line to the next, each time with other random shifts. That changes the given tables of Seebeck coefficients and conductivities by 1% or less, with a coefficient's size taken as at least 86 μV/K and at most 500. The values along an axis are null wherever it conducts under 2% as well as the best, since the fit's errors of a few meV can exceed the bands' own dispersion along it.", "The values without an axis are for grains of all orientations side by side. In so low a symmetry the axes are the conductivity's principal ones, which are found anew at each doping and temperature. It can conduct under 5% as well along the third as it does at best, so the coefficient there is of little use."]}, "run_times": {"this_property": ["r²SCAN single point, 2 runs (38 atoms): 9 s (32 k-points) and 19 s (120 k-points) on 16 vCPUs (AMD EPYC).", "r²SCAN single point with band energies, 2 runs (38 atoms, 32 k-points): 14 s (bands at 45 k-points) and 19 s (bands at 106 k-points) on 16 vCPUs (AMD EPYC).", "r²SCAN+SOC single point with band energies, 6 runs (38 atoms, 32 k-points): from 24 s (bands at 4 k-points) to 2.1 min (bands at 76 k-points) on 16 vCPUs (Intel Xeon), summing to 8.3 min.", "Gaussian-process model of a hybrid's correction to the bands, 3 runs: 2 s each on 4 vCPUs (Intel Xeon), summing to 6 s.", "HSE06+SOC single point with band energies, 4 runs (38 atoms, 18 k-points, light settings): from 2.8 min (bands at 6 k-points) to 4.1 min (bands at 9 k-points) on 32 vCPUs (Intel Xeon), summing to 13 min.", "r²SCAN+SOC single point with band energies, 4 runs (38 atoms, 32 k-points, bands at 86 k-points): 73 s to 4.5 min each on 16 vCPUs (Intel Xeon), summing to 9.8 min.", "BoltzTraP2, band interpolation and Boltzmann transport, 3 runs (38 atoms, 12 bands): from 14 s (303 irreducible k-points) to 21 s (603 irreducible k-points) on 4 vCPUs (Intel Xeon), summing to 54 s.", "BoltzTraP2, band interpolation and search for valleys (38 atoms, 12 bands, 265 irreducible k-points): 3 s on 4 vCPUs (Intel Xeon).", "Together these used 12 vCPU-hours."]}}